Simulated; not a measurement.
{"formula": "MgHgS2", "space_group": "P3m1", "property": "shifts of the vibrations at Γ with pressure", "method": {"name": "harmonic modes at Γ, from force constants by perturbation theory in r²SCAN, in cells with 2% less and more volume, with the shape and atoms relaxed", "program": "The DFT code, with our own scripts for the modes and their slopes", "known_error": "In our tests on 14 insulators without moments, half of 62 measured slopes, all under 10 cm⁻¹ per GPa, were met within 0.4, and nine in ten within 1.1."}, "notes": ["A Grüneisen parameter is −d ln ν/d ln V, and a slope is that times the frequency over the bulk modulus, both at zero pressure and 0 K.", "Under 50 cm⁻¹ neither a Grüneisen parameter nor a slope counts as a value, since a small error in the forces can change them much.", "In our tests, two codes' Grüneisen parameters differed by up to 0.15 for lines above 170 cm⁻¹, and mostly by up to 0.4 for those from 90 to 150, and none under 90 was compared. For a line near 90 cm⁻¹ that pressure softens fast, they were −5.9 and −4.4.", "Polar modes are taken at their transverse frequencies.", "The values leave out spin–orbit coupling."], "caution": "The crystal's structure or ground state is in some doubt; see the notes after the results.", "structure": {"cell": {"a": 4.108, "c": 6.66}, "sites": [["Mg", "1a", 0, 0, 0], ["Hg", "1b", "1/3", "2/3", 0.4892], ["S", "1a", 0, 0, 0.6309], ["S", "1b", "1/3", "2/3", 0.105]], "relaxed_in": "r²SCAN", "starting_structure": "a calculated one from the Open Quantum Materials Database"}, "values": {"highest_mode_slope_cm-1_per_GPa": 10.6, "highest_mode_gruneisen_parameter": 1.9, "least_gruneisen_parameter_of_modes_from_50_cm-1": 1.02, "modes": [{"frequency_cm-1": 46, "symmetry": "E", "allowed_in": "Raman and infrared", "gruneisen_parameter": null, "slope_cm-1_per_GPa": null, "kinetic_energy_and_motion": "S 44%, Mg 34%, Hg 22%"}, {"frequency_cm-1": 149, "symmetry": "A1", "allowed_in": "Raman and infrared", "gruneisen_parameter": 1.5, "slope_cm-1_per_GPa": 3.8, "kinetic_energy_and_motion": "S 51%, Hg 30%, Mg 19%; stretches Hg–S"}, {"frequency_cm-1": 197, "symmetry": "E", "allowed_in": "Raman and infrared", "gruneisen_parameter": 1.77, "slope_cm-1_per_GPa": 5.9, "kinetic_energy_and_motion": "S 90%; stretches Hg–S"}, {"frequency_cm-1": 269, "symmetry": "A1", "allowed_in": "Raman and infrared", "gruneisen_parameter": 1.02, "slope_cm-1_per_GPa": 4.7, "kinetic_energy_and_motion": "S 75%, Mg 25%; stretches Hg–S"}, {"frequency_cm-1": 324, "symmetry": "A1", "allowed_in": "Raman and infrared", "gruneisen_parameter": 1.78, "slope_cm-1_per_GPa": 9.8, "kinetic_energy_and_motion": "S 52%, Mg 48%; stretches Mg–S"}, {"frequency_cm-1": 327, "symmetry": "E", "allowed_in": "Raman and infrared", "gruneisen_parameter": 1.9, "slope_cm-1_per_GPa": 10.6, "kinetic_energy_and_motion": "Mg 56%, S 44%; stretches Mg–S"}], "bulk_modulus_GPa": 59, "percent_change_of_axes_for_1_percent_of_volume": {"a": 0.34, "c": 0.31}}, "ground_state": {"method": "r²SCAN", "program": "dft", "energy_above_hull_meV_per_atom": 40, "magnetic_order": "none"}, "notes_on_the_results": {"notes": ["A separate calculation of its harmonic spectrum, by frozen waves, found no imaginary mode at its own wavevectors.", "The remaining notes are on the crystal's structure and ground state.", "Another structure of this formula, one from Alexandria in space group Pna2_1, lies 5 meV per atom below the crystal.", "Without spin–orbit coupling, a narrow gap in r²SCAN of a compound of Sb, Te, Hg or Tl can be too wide as well as too narrow."]}, "run_times": {"this_property": ["r²SCAN relaxation in a fixed cell, 5 runs (4 atoms, 450 k-points): from 11 s (2 steps) to 23 s (4 steps) on 4 vCPUs (AMD EPYC), summing to 84 s.", "r²SCAN DFPT Γ-point phonons with their ground state, 4 runs (4 atoms): from 11 s (288 k-points) to 18 s (1,125 k-points) on 16 vCPUs (AMD EPYC), summing to 60 s.", "Together these used 22 vCPU-minutes."]}}